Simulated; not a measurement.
{"material": "amorphous Hf₉₂Ge₈ oxide", "nominal_atomic_percent": {"Ge": 2.67, "Hf": 30.67, "O": 66.67}, "how_its_cells_were_made": "The learned potential PET-MAD-S 1.6 cooled 6 melts of about 100 atoms (starting temperature 4100 to 4400 K) at 91 to 97 K/ps, with its pressure corrected to DFT's, to 45% of their starting temperature, and then to 300 K in a few ps. VASP, in r²SCAN+rVV10 without spin, then relaxed each glass's atoms and volume at 0 K. Springs kept the hot anions from pairing. So fast a quench leaves more disorder than a real glass has, and the composition may really crystallise or unmix.", "cell": "Number 5 of 6. One cell's values scatter about the glass's.", "atoms_in_the_cell": {"Ge": 2, "Hf": 31, "O": 66}, "structure": {"method": "A learned potential's quench, last relaxed in r²SCAN+rVV10 by our DFT code.", "cubic_cell_side_angstrom": 10.746, "positions_angstrom": {"Ge": [[3.48, 0.58, 6.11], [5.29, 3.32, 10.58]], "Hf": [[2.51, 1.28, 8.99], [0.47, 4.39, 10.1], [6.62, 8.77, 10.47], [6.62, 2.33, 5.99], [8.93, 7.19, 8.84], [0.8, 9.39, 10.54], [7.13, 3.67, 2.61], [0.22, 6.83, 4.53], [9.14, 6.89, 1.26], [6.23, 7.96, 3.2], [8.41, 9.4, 5.26], [1.96, 3.18, 5.52], [8.88, 1.66, 10.54], [1.26, 1.48, 1.27], [10.22, 4.07, 2.51], [9.67, 3.92, 7.33], [0.37, 9.21, 7.28], [9.73, 1.51, 4.75], [4.25, 1.94, 3.41], [3.6, 6.58, 10.65], [5.83, 0.49, 8.94], [4.6, 5.33, 5.59], [6.99, 0.33, 2.72], [4.24, 8.57, 7.55], [2.59, 4.69, 2.65], [7.72, 5.69, 5.66], [3.78, 9.69, 1.16], [0.11, 9.8, 3.07], [6.09, 5.32, 8.54], [2.09, 6.33, 7.73], [3.22, 7.99, 4.38]], "O": [[2.36, 8.46, 8.14], [6.0, 9.22, 8.43], [9.75, 5.92, 10.29], [6.83, 3.62, 9.79], [5.13, 10.33, 10.6], [10.36, 2.86, 0.89], [2.75, 4.73, 6.56], [6.57, 4.73, 4.29], [8.91, 10.65, 3.43], [2.75, 2.6, 2.11], [6.6, 9.72, 4.27], [7.51, 7.48, 4.78], [2.58, 1.89, 7.03], [8.07, 0.8, 5.62], [4.48, 2.0, 9.7], [10.48, 10.38, 5.62], [6.06, 6.36, 6.7], [5.55, 3.96, 6.84], [0.25, 1.24, 3.1], [0.84, 7.37, 6.46], [4.25, 8.77, 2.9], [4.92, 1.28, 5.45], [1.13, 4.77, 1.29], [1.65, 2.68, 10.06], [4.59, 4.8, 9.95], [9.7, 8.35, 4.1], [0.96, 3.92, 3.93], [8.26, 5.45, 7.79], [9.05, 8.56, 7.13], [10.42, 0.39, 0.24], [7.72, 1.84, 1.44], [8.21, 3.53, 6.04], [6.34, 2.1, 3.75], [4.96, 7.95, 0.49], [10.26, 6.11, 2.78], [0.43, 5.01, 8.01], [0.98, 10.7, 8.52], [1.38, 8.63, 4.06], [4.89, 6.71, 4.12], [7.62, 0.21, 9.93], [6.85, 9.44, 1.68], [6.79, 1.66, 7.75], [8.89, 3.0, 3.6], [2.16, 6.23, 3.98], [8.5, 4.73, 1.64], [7.3, 6.97, 1.9], [8.6, 8.3, 10.5], [4.0, 0.02, 7.87], [2.44, 0.17, 10.65], [0.07, 2.66, 6.13], [1.94, 5.81, 9.71], [2.62, 1.35, 4.63], [6.93, 6.9, 9.42], [3.74, 3.85, 4.3], [10.73, 8.25, 9.08], [3.51, 9.58, 5.75], [9.66, 3.02, 9.12], [10.51, 8.59, 1.44], [3.82, 5.72, 1.63], [1.8, 10.33, 2.02], [9.75, 5.58, 5.56], [2.42, 8.28, 0.32], [4.24, 6.75, 8.61], [3.58, 7.08, 6.23], [5.36, 3.3, 1.6], [4.82, 0.45, 2.32]]}}, "density": {"method": "The volume that VASP's r²SCAN+rVV10 gave after the learned potential's quench.", "known_error": "It was 4% from the measured density (root mean square) in 45 oxide glasses and dense films.", "g_per_cm3": 9.01}, "thermal_conductivity": {"method": "Calculated by the harmonic theory of Allen and Feldman, in r²SCAN+rVV10 without spin, by our plane-wave PAW DFT code. That relaxed the cell's atoms again at its volume, to 0.003 eV/Å, and found its force constants by perturbation theory, at 500 eV and Γ. They were interpolated to 4×4×4 wavevectors, with the long-ranged forces of the Born charges. A mode's diffusivity sums its couplings to the others by the heat flux, and we gave that sum's delta function a Gaussian's standard deviation of 1.1 meV, which is four spacings of the lower half of the modes. The modes have Bose–Einstein statistics, and the structure is frozen at every temperature. Anharmonicity, the long free paths of sound waves, any electrons' heat and a film's interfaces are left out.", "known_error": "It usually reads low, and it failed its check on films. For about 55 bulk oxide glasses at room temperature, it gave a median 0.8 of the measured value, and 0.65 to 1.1 for eight in ten. About a quarter of those were measured as diffusivities, which we multiplied by our own heat capacities. For 19 oxide and nitride films the median was 0.8 too, but that range was 0.5 to 1.6, and it predicted the changes between one laboratory's films no better than assuming none. In–Zn and In–Ga–Zn oxides read 0.45 to 0.75, and no oxide of Hf or Zr could be checked. Other temperatures are nearly unchecked, and the cold values can be much lower still, as Si₃N₄'s was at 100 K.", "at_300_k_w_per_m_k": 0.834, "along_x_y_and_z_at_300_k_w_per_m_k": [0.827, 0.846, 0.828], "by_temperature_w_per_m_k": {"100 K": 0.414, "150 K": 0.568, "200 K": 0.686, "250 K": 0.772, "300 K": 0.834, "400 K": 0.912, "500 K": 0.956, "600 K": 0.982}}, "dielectric_response": {"method": "Perturbation theory in r²SCAN+rVV10 by our DFT code, on a shifted 2×2×2 mesh, with the ions' part from the harmonic modes at Γ. One soft mode can dominate that part in a cell.", "known_error": "These weren't themselves checked against measurements. In 356 oxide cells both constants were a median 2% above those of a method in VASP, whose static constant erred by about 25% against measured oxides. That one was 1.6 to 1.8 times too high for five of nine films with much La or Zr, and only 0.4 to 0.6 of the four highest measured constants, those of Nb₂O₅, SrTa₂O₆, LaLuO₃ and a bismuth borate.", "electronic_dielectric_constant": 4.27, "static_dielectric_constant": 18.2, "mean_born_charges_e": {"Ge": 3.61, "Hf": 5.02, "O": -2.47}}, "run_times": ["r²SCAN+rVV10 relaxation, perturbation theory with a field and Allen–Feldman sums in our DFT code (99 atoms): 604 s on 16 vCPUs (AMD EPYC)."]}